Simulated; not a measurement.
{"fragment": "O", "formula": "O", "covered_by": "acac*, 3 in the cell, or 1.9 a nm²", "abbreviations": {"acac": "acetylacetonate, C5H7O2"}, "face": "Rh(111)", "about": "Part of a network of reactions for the thermal atomic layer deposition of Rh on itself. The slab was cut from the crystal at rev-vdW-DF2's lattice (a = 3.811 Å), and is 6.6 Å thick, with its lowest 50% of atoms held. In rev-vdW-DF2's tests of this slab with Cl, CO and an adatom, a finer k-mesh than the energies' moved an energy of adsorption by up to 0.01 eV (0.6%), a wider cell (where the site was the same) by 0.04 eV (2.1%), and more held layers by 0.06 eV (3.0%), where the percentages are of those energies' mean size. The clean slab has no moment in rev-vdW-DF2, but r²SCAN+rVV10 has a magnetic state that is 3 meV an atom lower, which isn't used.", "method": "Plane-wave PAW DFT in our DFT code. rev-vdW-DF2 made the structures and vibrations, from starts that learned potentials proposed, and r²SCAN+rVV10, optB88-vdW and RPBE are single points on those structures. optB88-vdW is close kin to rev-vdW-DF2, so their agreement shows little. RPBE has no dispersion, so it binds large fragments too weakly, to the slab and to each other. A star marks what is adsorbed. Energies are electronic, with no zero-point energy unless they say so. PET-MAD ran with D3 dispersion. The slab is Rh100, with its lowest 50 atoms held, in a cell of 1.57 nm² by 25 Å, with a dipole correction. Its k-mesh is 2×2 shifted for structures and 3×3 for energies, which are extrapolated from a Gaussian smearing of 0.2 eV. Each energy had a search for lower electronic states. rev-vdW-DF2's also tested for a magnet, and the other methods have spin only where it found one. In a bond or a structure the slab's atoms are marked (s) and the layer's (l), and z is from the slab's highest atom under the layer alone. Atoms count as bonded within 1.22 times the sum of their covalent radii plus 0.1 Å, and hollows of different stacking aren't told apart. Wavenumbers are with the slab held still, so by the reduced mass the stretch of a bond to one of its atoms is too low, by up to about half where that atom is much the lighter. The layer is held still too, so the stretch of a heavy atom's bond to one of its light atoms can be several times too low. The layer's copies are spectators, and whatever the equation names is added to them. Every structure has that same count, which stay whole on the slab but are arranged anew, and its energy is taken against the layer alone, as its own search arranged it, which needn't be the lowest way. What is added can squeeze the spectators into the rest of a small cell, which can cost more than on a wide face at this coverage. Only a metal atom that is added, bare or in a complex, may bond to spectators, and not if one of its ligands is their like. Any other bond to one counts as another species, and so as another step. Whether such a layer would form, or last at a process's temperature, isn't tested here.", "the_layer_alone_in_rev-vdW-DF2": {"copies_by_their_bonds": {"C to 1 Rh (×3); O to 1 Rh; O to 2 Rh": 3}}, "known_errors": ["Against 9 binding energies of H, O and small molecules on Ru, Rh and Ir, derived from measurements, the mean absolute error was 0.33 eV (29% of the mean size) in rev-vdW-DF2, 0.49 (43%) in r²SCAN+rVV10, 0.33 (29%) in optB88-vdW and 0.29 (25%) in RPBE. In rev-vdW-DF2, all of them were too strong. RPBE's error is mostly that of NH₃ and two alkanes, which it binds too weakly or not at all. In rev-vdW-DF2, 7 differences between them of over 0.2 eV (0.61 on average) were 25% off, and 100% had the right sign. So rev-vdW-DF2 missed our pass mark (0.2 eV and 25%, with differences under 50% off and 85% right in sign). Trends between faces are barely tested. No measured case had a halogen, a precursor or a large ligand, or was on Mo or a compound.", "That check is of clean faces. Among spectators only two values were checked, water's binding among O on Ru and CO's barrier to burning among O on Rh (with 0.44 of a layer, against the measured 0.5), and the mean absolute error was 0.18 eV (20% of the mean size) in rev-vdW-DF2, 0.33 (37%) in r²SCAN+rVV10, 0.18 (21%) in optB88-vdW and 0.27 (30%) in RPBE. These are too few for a pass.", "A lower arrangement may exist. A fragment that is no step's reactant has seldom had such a start.", "Of 161 random states and tops on covered faces, a search twice as long from another seed found one lower by over 0.1 eV for 29 (18%), by 1.12 eV at most, and only a higher one for 25. It found one for 1 of the 2 that had none.", "In 14 random cases with no spin in the narrower cells, VASP's r²SCAN+rVV10 gave the saddles' heights over their two ends within 0.008 eV of this program's on average (1.0% of their mean size), and 0.04 eV at worst."], "search": "The learned potential PET-MAD relaxed 56 starts, and then 32 changes to the lowest. Another learned potential relaxed the lowest again. DFT relaxed 4 of the proposed structures.", "reaction": "H2O(g) → O* + H2(g)", "its_energy_eV": {"covered": {"rev-vdW-DF2": 0.26, "r²SCAN+rVV10": 0.22, "optB88-vdW": 0.21, "RPBE": 0.74, "range": "0.53 eV, 148% of their mean size (0.05 eV without RPBE)", "signs": "agree"}, "clean": {"rev-vdW-DF2": 0.21, "r²SCAN+rVV10": 0.17, "optB88-vdW": 0.16, "RPBE": 0.61}}, "rise_from_the_clean_face_eV": {"rev-vdW-DF2": 0.04, "r²SCAN+rVV10": 0.06, "optB88-vdW": 0.05, "RPBE": 0.13, "range": "0.09 eV, of values near zero (0.02 eV without RPBE)", "signs": "agree"}, "in_rev-vdW-DF2": {"bonded": "O to 3 Rh", "bonded_on_the_clean_face": "O to 3 Rh", "bonds_to_the_slab_Å": {"O1–Rh(s)": [1.98, 2.0, 2.0]}, "bader_charge_e": -0.76, "work_function_eV": {"the_layer_alone": 4.37, "with_it": 4.41}, "wavenumbers_cm-1": "329 351 470", "to_the_nearest_spectators_Å": ["O1–H(l) 2.82", "O1–C(l) 3.20", "O1–O(l) 3.78"], "structure_Å": "O1 0.00 0.00 1.10; Rh(s) -1.37 -0.76 -0.14; Rh(s) 1.34 -0.80 -0.12; Rh(s) 0.00 1.58 -0.12; H(l) 2.37 -0.41 2.58; C(l) -2.49 1.03 2.83; O(l) -1.49 -3.45 1.56"}, "notes": ["Some of the clean face's values are from a cell of another width."], "run_times": ["a search for a fragment's layers with the learned potential PET-MAD (226 atoms): 5,466 s on 16 vCPUs (AMD EPYC).", "anneals by molecular dynamics, and relaxations with a learned potential, and not DFT (142 atoms): 129 s on one shared H100.", "relaxations with a learned potential, and not DFT, 2 runs (142 to 143 atoms): 2 s each on one shared H100.", "rev-vdW-DF2 relaxation of a slab in our DFT code, 9 runs (142 to 143 atoms): 173 to 559 s each on 16 vCPUs (AMD EPYC).", "a run of our DFT code that needed more memory (142 atoms): 953 s on 16 vCPUs (AMD EPYC).", "rev-vdW-DF2 single point on a slab in our DFT code, with a search for lower electronic states (142 atoms): 484 s on 32 vCPUs (AMD EPYC).", "a search for a fragment's poses with the learned potential PET-MAD (101 atoms): 51 s on 16 vCPUs (AMD EPYC).", "a search for a fragment's poses among spectators with the learned potential PET-MAD (143 atoms): 308 s on 16 vCPUs (AMD EPYC).", "rev-vdW-DF2 single point on a slab in our DFT code, with a search for lower electronic states, 3 runs (142 to 143 atoms): 87 to 1,317 s each on 16 vCPUs (AMD EPYC).", "r²SCAN+rVV10 single point on a slab in our DFT code, with a search for lower electronic states, 2 runs (142 to 143 atoms): 516 to 603 s each on 16 vCPUs (AMD EPYC).", "optB88-vdW single point on a slab in our DFT code, with a search for lower electronic states, 2 runs (142 to 143 atoms): 153 to 177 s each on 16 vCPUs (AMD EPYC).", "RPBE single point on a slab in our DFT code, with a search for lower electronic states, 2 runs (142 to 143 atoms): 124 to 143 s each on 16 vCPUs (AMD EPYC).", "rev-vdW-DF2 force constants of an adsorbate by finite differences in our DFT code (143 atoms): 232 s on 16 vCPUs (AMD EPYC)."]}